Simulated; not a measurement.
{"material": "amorphous Si₆₂C₃₈ at 2.555 g/cm³", "nominal_atomic_percent": {"C": 38.0, "Si": 62.0}, "how_its_cells_were_made": "Learned potentials (NEPs) cooled 6 melts of about 100 atoms (starting temperature 3300 to 3700 K) at 30 to 120 K/ps, at the stated density. Of several coolings of each, the amorphous one of lowest energy was annealed by the learned potential PET-MAD. The amorphous ones were 5 from the NEP fitted to PBEsol. VASP, in r²SCAN+rVV10 without spin, then relaxed each glass's atoms at 0 K. Springs hindered gas molecules from forming while it was hot. The density is an input. So fast a quench leaves far more dangling bonds than a real film has, and the composition may really crystallise or unmix.", "remarks": ["Some of these results are doubtful; see the notes after them."], "cells": 5, "density": {"method": "It's an input.", "g_per_cm3": 2.55}, "pressure": {"method": "The static pressure at that density, in r²SCAN+rVV10 by our DFT code.", "known_error": "It was within 1.5 GPa of VASP's in 19 films. It depends on the quench, and isn't a prediction of a deposited film's stress.", "gpa": -7.9}, "thermal_conductivity": {"method": "Calculated by the harmonic theory of Allen and Feldman, in r²SCAN+rVV10 without spin, by our plane-wave PAW DFT code. That relaxed each cell's atoms again at its volume, to 0.003 eV/Å, and found its force constants by perturbation theory, at 500 eV and the k-point (¼, ¼, ¼). They were interpolated to 4×4×4 wavevectors, with the long-ranged forces of the Born charges. Those forces are left out in cells 2, 3, 4 and 5, where the filled and empty levels at that k-point, which may be a defect's, lie within 0.5 eV, and the levels there are smeared by 0.05 eV. A mode's diffusivity sums its couplings to the others by the heat flux, and we gave that sum's delta function a Gaussian's standard deviation of 1.4 meV, which is four spacings of the lower half of the modes. The modes have Bose–Einstein statistics, and the structure is frozen at every temperature. Anharmonicity, the long free paths of sound waves, any electrons' heat and a film's interfaces are left out.", "known_error": "It failed its check, and can read far too low. For 17 films of silicon nitride, silicon and carbon at room temperature, it gave a median 0.7 of the measured value, and 0.4 to 1.0 for eight in ten. It told them apart no better than one constant does. Hydrogenated silicon came out at a third of the measured value, and a bulk diamond-like carbon at under a tenth. Three carbon films read 0.8 to 1.5 at room temperature, and 0.4 to 0.9 at 100 K.", "numerical_tests": "In tests on ten networks' cells, more k-points moved the value at 300 K by 1% or less, and the Born charges' forces by up to 3%. Twice the atoms raised silicon's by 11%. VASP's force constants, with our own sum, agreed within about 1% in one cell.", "cautions": ["Some of these results are doubtful; see the notes after them."], "at_300_k_w_per_m_k": 0.957, "its_standard_error_over_the_cells": 0.03, "by_cell_at_300_k_w_per_m_k": {"1": 0.959, "2": 0.923, "3": 1.06, "4": 0.893, "5": 0.957}, "thermal_diffusivity_at_300_k_mm2_per_s": 0.495, "by_temperature_w_per_m_k": {"100 K": 0.436, "150 K": 0.656, "200 K": 0.801, "250 K": 0.895, "300 K": 0.957, "400 K": 1.03, "500 K": 1.07, "600 K": 1.09}, "notes_on_the_results": {"cautions": ["In cell 3, halving or doubling the Gaussian changes the value at 300 K by 12%.", "In every cell, halving or doubling the Gaussian changes the value at 100 K by 15 to 24%."]}}, "minimum_thermal_conductivity": {"method": "Cahill and Pohl's formula, for comparison, with the speeds of sound from Voigt's averages of VASP's r²SCAN+rVV10 elastic constants. For those a learned potential proposed how the ions follow a strain.", "known_error": "For 17 films, the value at 300 K was a median 0.75 of the measured one, and 0.55 to 1.5 for eight in ten. It told them apart no better than one constant does.", "longitudinal_and_transverse_speeds_km_per_s": [8.99, 5.76], "at_300_k_w_per_m_k": 1.4, "at_high_temperature_w_per_m_k": 1.9}, "thermodynamics": {"method": "Our harmonic sums over the same r²SCAN+rVV10 modes of our DFT code, at constant volume.", "known_error": "They weren't checked against measurements. They leave out anharmonicity, expansion, the glass transition and the configurational entropy.", "heat_capacity_j_per_g_k": {"100 K": 0.206, "150 K": 0.384, "200 K": 0.538, "250 K": 0.661, "300 K": 0.757, "400 K": 0.885, "500 K": 0.96, "600 K": 1.01}, "vibrational_entropy_at_300_k_j_per_k_and_mole_of_atoms": 13.3, "zero_point_energy_mev_per_atom": 86.5}, "vibrations": {"method": "Our sums over the same harmonic r²SCAN+rVV10 modes and Allen–Feldman diffusivities of our DFT code, with the cells pooled. A participation ratio is 1 where all atoms share a mode's energy equally.", "known_error": "They weren't checked against measurements. In four cells of various glasses, VASP's wavenumbers agreed within about 5 cm⁻¹ (root mean square). So small a cell describes the lowest band poorly, and overstates a localised mode's participation ratio.", "columns": ["per cent of the modes", "their mean diffusivity in mm²/s", "per cent of the conductivity at 300 K", "their mean participation ratio at Γ", "per cent of the infrared intensity at Γ, by the Born charges of cell 1"], "by_wavenumber_per_cm": {"0 to 100": [1.1, 3.06, 10.5, 0.06, 0.0], "100 to 200": [9.6, 0.894, 24.9, 0.32, 0.8], "200 to 300": [17.6, 0.603, 28.4, 0.43, 1.4], "300 to 400": [17.0, 0.518, 21.3, 0.42, 2.4], "400 to 500": [13.7, 0.344, 9.9, 0.38, 2.4], "500 to 600": [9.9, 0.121, 2.1, 0.21, 6.7], "600 to 700": [12.0, 0.079, 1.4, 0.15, 24.6], "700 to 800": [11.4, 0.085, 1.1, 0.15, 40.3], "800 to 900": [5.9, 0.058, 0.3, 0.08, 18.0], "900 to 1000": [1.6, 0.011, 0.0, 0.02, 3.4], "1000 to 1100": [0.1, 0.0, 0.0, 0.02, 0.0], "1400 to 1500": [0.1, 0.0, 0.0, 0.02, 0.0]}}, "notes_on_the_results": {"remarks": ["1 of the 6 melts ended with crystallites or stacked layers, and is left out."]}, "run_times": ["r²SCAN+rVV10 relaxation, perturbation theory with a field and Allen–Feldman sums in our DFT code (100 atoms): 688 s on 16 vCPUs (AMD EPYC).", "r²SCAN+rVV10 relaxation, perturbation theory and Allen–Feldman sums in our DFT code, 4 runs (100 atoms): 451 to 559 s each on 16 vCPUs (AMD EPYC)."]}